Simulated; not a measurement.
{"series": "Wet etching by acetic acid, with 3 further water molecules: SiF₃ bound to another Si through O", "what_changes": "the group that leaves", "about": "These values are gathered from the members' own records, and the series may have further members that aren't given here. A pair of members is compared in the methods that have both. The methods disagree on it if two put it in opposite orders, each by more than any stated margin, and it's otherwise too close to tell if one is within that margin. Signs are counted likewise. A percentage is null where the mean size is within the margin. Agreement between methods doesn't show that they're right.", "quantities": [{"quantity": "the free-energy barrier at 25 °C, in kJ/mol, as the largest rise from the separate reactants, their complex or an intermediate", "methods_and_checks": ["Each cluster is a free molecule, whose name gives the bond that breaks after a dash, or as atoms 1 and 2 of its SMILES, and one step's rate isn't a film's etch rate. The functionals' values are def2-TZVPD single points by PySCF 2.15.1, in SMD water unless another continuum is named, on B3LYP-D4's structures, which a learned potential proposed, and with B3LYP-D4's vibrations. Any CCSD(T) is Psi4 1.11's DLPNO, with MP2's correction to the basis limit and ωB97M-V's solvation. The separate reactants are the cluster alone, and the etchant with its waters, each at 1 mol/L but for water, which is pure. Every method's barrier is along the path whose top is the lowest found by ωB97M-V, though it may start from a minimum beside that path, and every method's highest free energy is on that same path, which needn't be the lowest by the other methods. These calculations missed their check against measurements. ωB97M-V's barriers are 13 kJ/mol (17%) off on average for molecules in water, and order 49 of 53 clearly different pairs rightly, but its differences are about as far off as the measured ones are large. Against films' etch rates it's 27 kJ/mol (30%) off for Si, Ge and their compounds, and 44 (54%) too low for metals' oxides. It orders only 24 of 35 clear pairs of films rightly, and wrongly makes nitride faster than silica in dilute HF, and Ge slower than Si in H₂O₂."], "members": [{"member": "SiF₃–OSiH₃", "note": "Associative. Its record lists a doubt.", "ωB97M-V": 50.1, "PBE0-D3(BJ)": 57.9, "r²SCAN-D4": 47.4, "LC-ωPBE-D3(BJ)": 53.9, "ωB97M-V in C-PCM": 57.0}, {"member": "SiF₃–OSi(OH)₃", "note": "Associative.", "ωB97M-V": 48.8, "PBE0-D3(BJ)": 53.8, "r²SCAN-D4": 41.7, "LC-ωPBE-D3(BJ)": 49.9, "ωB97M-V in C-PCM": 61.9}], "agreement": {"margin": 4.0, "all methods": {"on_each_member's_sign": {"agree": 2, "disagree": 0}, "on_each_pair's_order": {"agree": 0, "disagree": 1}}, "PBE0-D3(BJ) against ωB97M-V": {"on_each_member's_sign": {"agree": 2, "disagree": 0}, "on_each_pair's_order": {"agree": 0, "disagree": 0, "too_close_to_tell": 1}, "mean_difference": 6.4, "mean_absolute_difference_as_percent_of_the_mean_size": 12.9, "mean_absolute_difference_in_changes_between_members_as_percent_of_their_mean_size": null}, "r²SCAN-D4 against ωB97M-V": {"on_each_member's_sign": {"agree": 2, "disagree": 0}, "on_each_pair's_order": {"agree": 0, "disagree": 0, "too_close_to_tell": 1}, "mean_difference": -4.9, "mean_absolute_difference_as_percent_of_the_mean_size": 9.9, "mean_absolute_difference_in_changes_between_members_as_percent_of_their_mean_size": null}, "LC-ωPBE-D3(BJ) against ωB97M-V": {"on_each_member's_sign": {"agree": 2, "disagree": 0}, "on_each_pair's_order": {"agree": 0, "disagree": 0, "too_close_to_tell": 1}, "mean_difference": 2.45, "mean_absolute_difference_as_percent_of_the_mean_size": 5.0, "mean_absolute_difference_in_changes_between_members_as_percent_of_their_mean_size": null}, "ωB97M-V in C-PCM against ωB97M-V": {"on_each_member's_sign": {"agree": 2, "disagree": 0}, "on_each_pair's_order": {"agree": 0, "disagree": 0, "too_close_to_tell": 1}, "mean_difference": 10.0, "mean_absolute_difference_as_percent_of_the_mean_size": 20.2, "mean_absolute_difference_in_changes_between_members_as_percent_of_their_mean_size": null}}}, {"quantity": "the path's highest free energy above the separate reactants at 25 °C, in kJ/mol", "methods_and_checks": ["Each cluster is a free molecule, whose name gives the bond that breaks after a dash, or as atoms 1 and 2 of its SMILES, and one step's rate isn't a film's etch rate. The functionals' values are def2-TZVPD single points by PySCF 2.15.1, in SMD water unless another continuum is named, on B3LYP-D4's structures, which a learned potential proposed, and with B3LYP-D4's vibrations. Any CCSD(T) is Psi4 1.11's DLPNO, with MP2's correction to the basis limit and ωB97M-V's solvation. The separate reactants are the cluster alone, and the etchant with its waters, each at 1 mol/L but for water, which is pure. Every method's barrier is along the path whose top is the lowest found by ωB97M-V, though it may start from a minimum beside that path, and every method's highest free energy is on that same path, which needn't be the lowest by the other methods. These calculations missed their check against measurements. ωB97M-V's barriers are 13 kJ/mol (17%) off on average for molecules in water, and order 49 of 53 clearly different pairs rightly, but its differences are about as far off as the measured ones are large. Against films' etch rates it's 27 kJ/mol (30%) off for Si, Ge and their compounds, and 44 (54%) too low for metals' oxides. It orders only 24 of 35 clear pairs of films rightly, and wrongly makes nitride faster than silica in dilute HF, and Ge slower than Si in H₂O₂."], "members": [{"member": "SiF₃–OSiH₃", "ωB97M-V": 50.1, "PBE0-D3(BJ)": 57.9, "r²SCAN-D4": 47.4, "LC-ωPBE-D3(BJ)": 53.9, "ωB97M-V in C-PCM": 57.0}, {"member": "SiF₃–OSi(OH)₃", "ωB97M-V": 48.8, "PBE0-D3(BJ)": 53.8, "r²SCAN-D4": 41.7, "LC-ωPBE-D3(BJ)": 49.9, "ωB97M-V in C-PCM": 61.9}], "agreement": {"margin": 4.0, "all methods": {"on_each_member's_sign": {"agree": 2, "disagree": 0}, "on_each_pair's_order": {"agree": 0, "disagree": 1}}, "PBE0-D3(BJ) against ωB97M-V": {"on_each_member's_sign": {"agree": 2, "disagree": 0}, "on_each_pair's_order": {"agree": 0, "disagree": 0, "too_close_to_tell": 1}, "mean_difference": 6.4, "mean_absolute_difference_as_percent_of_the_mean_size": 12.9, "mean_absolute_difference_in_changes_between_members_as_percent_of_their_mean_size": null}, "r²SCAN-D4 against ωB97M-V": {"on_each_member's_sign": {"agree": 2, "disagree": 0}, "on_each_pair's_order": {"agree": 0, "disagree": 0, "too_close_to_tell": 1}, "mean_difference": -4.9, "mean_absolute_difference_as_percent_of_the_mean_size": 9.9, "mean_absolute_difference_in_changes_between_members_as_percent_of_their_mean_size": null}, "LC-ωPBE-D3(BJ) against ωB97M-V": {"on_each_member's_sign": {"agree": 2, "disagree": 0}, "on_each_pair's_order": {"agree": 0, "disagree": 0, "too_close_to_tell": 1}, "mean_difference": 2.45, "mean_absolute_difference_as_percent_of_the_mean_size": 5.0, "mean_absolute_difference_in_changes_between_members_as_percent_of_their_mean_size": null}, "ωB97M-V in C-PCM against ωB97M-V": {"on_each_member's_sign": {"agree": 2, "disagree": 0}, "on_each_pair's_order": {"agree": 0, "disagree": 0, "too_close_to_tell": 1}, "mean_difference": 10.0, "mean_absolute_difference_as_percent_of_the_mean_size": 20.2, "mean_absolute_difference_in_changes_between_members_as_percent_of_their_mean_size": null}}}, {"quantity": "the free energy of the whole reaction with the neutral reagent, between separate molecules with no explicit water at 25 °C, in kJ/mol", "methods_and_checks": ["Each cluster is a free molecule, whose name gives the bond that breaks after a dash, or as atoms 1 and 2 of its SMILES, and one step's rate isn't a film's etch rate. The functionals' values are def2-TZVPD single points by PySCF 2.15.1, in SMD water unless another continuum is named, on B3LYP-D4's structures, which a learned potential proposed, and with B3LYP-D4's vibrations. Any CCSD(T) is Psi4 1.11's DLPNO, with MP2's correction to the basis limit and ωB97M-V's solvation. The separate reactants are the cluster alone, and the etchant with its waters, each at 1 mol/L but for water, which is pure.", "Against eight measured equilibria, ωB97M-V's net reactions are 28 kJ/mol (109%) too favourable for the four in which HF replaces a borate's OH, and 6 (47%) off on average for the rest."], "members": [{"member": "SiF₃–OSiH₃", "ωB97M-V": 41.3, "PBE0-D3(BJ)": 43.6, "r²SCAN-D4": 40.7, "LC-ωPBE-D3(BJ)": 45.5, "CCSD(T)": 42.2, "ωB97M-V in C-PCM": 42.1}, {"member": "SiF₃–OSi(OH)₃", "ωB97M-V": 39.1, "PBE0-D3(BJ)": 41.7, "r²SCAN-D4": 39.7, "LC-ωPBE-D3(BJ)": 42.9, "CCSD(T)": 39.7, "ωB97M-V in C-PCM": 40.5}], "agreement": {"margin": 4.0, "all methods": {"on_each_member's_sign": {"agree": 2, "disagree": 0}, "on_each_pair's_order": {"agree": 0, "disagree": 0, "too_close_to_tell": 1}}, "PBE0-D3(BJ) against ωB97M-V": {"on_each_member's_sign": {"agree": 2, "disagree": 0}, "on_each_pair's_order": {"agree": 0, "disagree": 0, "too_close_to_tell": 1}, "mean_difference": 2.45, "mean_absolute_difference_as_percent_of_the_mean_size": 6.1, "mean_absolute_difference_in_changes_between_members_as_percent_of_their_mean_size": null}, "r²SCAN-D4 against ωB97M-V": {"on_each_member's_sign": {"agree": 2, "disagree": 0}, "on_each_pair's_order": {"agree": 0, "disagree": 0, "too_close_to_tell": 1}, "mean_difference": 0.0, "mean_absolute_difference_as_percent_of_the_mean_size": 1.5, "mean_absolute_difference_in_changes_between_members_as_percent_of_their_mean_size": null}, "LC-ωPBE-D3(BJ) against ωB97M-V": {"on_each_member's_sign": {"agree": 2, "disagree": 0}, "on_each_pair's_order": {"agree": 0, "disagree": 0, "too_close_to_tell": 1}, "mean_difference": 4.0, "mean_absolute_difference_as_percent_of_the_mean_size": 10.0, "mean_absolute_difference_in_changes_between_members_as_percent_of_their_mean_size": null}, "CCSD(T) against ωB97M-V": {"on_each_member's_sign": {"agree": 2, "disagree": 0}, "on_each_pair's_order": {"agree": 0, "disagree": 0, "too_close_to_tell": 1}, "mean_difference": 0.75, "mean_absolute_difference_as_percent_of_the_mean_size": 1.9, "mean_absolute_difference_in_changes_between_members_as_percent_of_their_mean_size": null}, "ωB97M-V in C-PCM against ωB97M-V": {"on_each_member's_sign": {"agree": 2, "disagree": 0}, "on_each_pair's_order": {"agree": 0, "disagree": 0, "too_close_to_tell": 1}, "mean_difference": 1.1, "mean_absolute_difference_as_percent_of_the_mean_size": 2.7, "mean_absolute_difference_in_changes_between_members_as_percent_of_their_mean_size": null}}}]}